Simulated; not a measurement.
{"formula": "La12Fe2In3", "space_group": "I4/mmm", "property": "relaxed structure and formation energy", "method": {"name": "r²SCAN", "program": "dft", "known_error": "On magnetic metals in our tests, it missed measured formation enthalpies by 0.08 eV per atom and volumes by 2% on average. Its competing phases and elements may have used any of our builds. Put on one zero, their energies agreed within 0.13 meV per atom in nine of ten, but about one magnetic run in fifty ended in another state."}, "notes": ["A learned potential took the relaxation's first steps, and DFT finished it. No distortion of lower symmetry was looked for, except any that an order of spins or orbitals brings, so the crystal may be unstable against one.", "The hull is built from a list of measured and predicted phases of these elements, in the same method. Most of those were relaxed by a learned potential and then loosely by DFT, which in a few left the potential's cell as it was.", "In our tests the cohesive energies of 22 transition metals missed by 0.4 eV per atom on average, and a compound carries its elements' errors in proportion.", "The states at the Fermi level are averaged over about 0.1 eV.", "A label such as La1 counts that element's sites, in the structure's order.", "The formation energy is relative to double hcp La, ferromagnetic bcc Fe and tetragonal In.", "Our list of phases has no other structure of this formula, so none was compared.", "r²SCAN puts the magnetic metals Cr, Fe and Co too low in energy beside many of their compounds, so one that has been made can seem unstable, most of all where that element is among its competing phases. In our tests, the formation energies of CoSb, Co₂P, Zr₂Co, HfCo₂, FeGe, FeSi and Cr₃Si lay about 0.1 to 0.2 eV per atom above measured ones, but those of Pt's alloys with Cr or Fe (CrPt₃, FePt, FePt₃ and Fe₃Pt) lay about as far below.", "r²SCAN can give a metal moments that are too large, or that the real one lacks, and can choose the wrong order."], "values": {"formation_energy_eV_per_atom": -0.21, "energy_above_hull_meV_per_atom": 67, "cohesive_energy_eV_per_atom": 3.96, "band_gap_eV": 0.0, "states_at_fermi_level_per_eV_per_atom": 0.9, "unenhanced_sommerfeld_coefficient_mJ_per_K2_per_mol_of_atoms": 2.12, "density_g_per_cm3": 6.42, "volume_Å3_per_atom": 32.3, "magnetic_order": "antiferromagnetic", "kind_of_order_is_decided_in_this_method": true, "net_moment_μB_per_formula_unit": 0.0, "dimensions_of_bonding": 3, "is_polar": false, "nearest_neighbours_Å": {"Fe–Fe": 2.38, "La–Fe": 3.05, "La–In": 3.36}, "neighbours": {"La1": "2 Fe at 3.05 Å (46° apart), 2 In at 3.60 Å and 10 La (4 at 3.81, 4 at 3.82 and 2 at 3.97 Å)", "La2": "1 Fe at 3.20 Å, 3 In (1 at 3.36, 1 at 3.40 and 1 at 4.10 Å) and 8 La at 3.49 to 3.82 Å", "Fe": "1 Fe at 2.38 Å and 8 La (4 at 3.05 and 4 at 3.20 Å)", "In1": "8 La at 3.36 Å [distorted cube]", "In2": "12 La (4 at 3.40, 4 at 3.60 and 4 at 4.10 Å)"}, "lowest_mixture_of_other_formulas": [{"formula": "La3In", "space_group": "P6_3/mmc", "share_of_atoms": 0.706, "formation_energy_eV_per_atom": -0.392, "structure_is_by_analogy": true}, {"formula": "La", "share_of_atoms": 0.176}, {"formula": "Fe", "share_of_atoms": 0.118}], "energy_above_that_mixture_meV_per_atom": 67}, "structure": {"cell": {"a": 9.977, "c": 11.031}, "sites": [["La", "8h", 0.3012, 0.3012, 0], ["La", "16n", 0, 0.2474, 0.2073], ["Fe", "4e", 0, 0, 0.392], ["In", "2a", 0, 0, 0], ["In", "4c", 0, 0.5, 0]], "relaxed_in": "r²SCAN", "before_relaxation": {"source": "a guess, made by putting other elements into another crystal's structure, and relaxing or resizing it with learned potentials", "space_group": "I4/mmm", "cell": {"a": 9.924, "c": 11.01}, "sites": [["La", "8h", 0.3003, 0.3003, 0], ["La", "16n", 0, 0.2478, 0.2065], ["Fe", "4e", 0, 0, 0.3922], ["In", "2a", 0, 0, 0], ["In", "4c", 0, 0.5, 0]]}}, "notes_on_the_results": {"notes": ["The La₃In in the mixture lies 6 meV per atom below a measured form, which is in space group Pm-3m (COD 1538828).", "The relaxed crystal is itself among the listed phases, one built by analogy with a form of Ho₁₂Fe₂In₃."]}, "run_times": {"relaxation_and_ground_state": ["The learned potential PET-OMat, first guess at the structure, which DFT may not use (17 atoms): 9 s on 4 vCPUs (Intel Xeon).", "r²SCAN single point, 2 runs (17 atoms): 29 s (3×3×3 k-mesh, spin-polarised) and 75 s (96 k-points, light settings) on 4 vCPUs.", "r²SCAN single point, 8 runs (spin-polarised): from 19 s to 52 s (both of those: 34 atoms, 48 k-points, light settings) on 16 vCPUs, summing to 4.8 min.", "r²SCAN relaxation, 2 runs (spin-polarised): 32 s (34 atoms, 36 k-points, 4 steps) and 51 s (17 atoms, 72 k-points, 5 steps) on 16 vCPUs (AMD EPYC).", "r²SCAN single point with band energies (34 atoms, 5×5×5 k-mesh, bands at 42 k-points, spin-polarised): 6.0 min on 16 vCPUs (Intel Xeon).", "Together these used 3.4 vCPU-hours."]}}